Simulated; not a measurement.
{"formula": "Ac2Zr2O7", "space_group": "Fd-3m", "property": "Bader charges", "method": {"name": "r²SCAN, with Bader's analysis of the density", "program": "our DFT code", "known_error": "In our tests on over 100 crystals, our DFT code's and VASP's mean charges of an element differed by 0.01 e in the median, and by about 0.3 e at most, in perchlorates, where our DFT code's match a calculation with all the electrons."}, "notes": ["Sites are numbered by element in the order of the structure's list, and are given only where an element's atoms differ by 0.05 e or more.", "A Bader charge is not an oxidation state: in a salt it's usually smaller, and in an alloy it also counts how the atoms share the space.", "Our own script averages the atoms' charges, and gives any maximum of the density on a bond between two like atoms of a non-metal or metalloid to those atoms.", "The values leave out spin–orbit coupling.", "The remaining notes are on the crystal's structure and ground state.", "The gap in r²SCAN is typically 20 to 30% too narrow, by our tests.", "With spin–orbit coupling a gap in r²SCAN is usually too narrow, so it needn't be nearer the real one than the gap without."], "values": {"mean_charges_e": {"Ac": 2.28, "Zr": 2.69, "O": -1.42}, "charges_of_unlike_sites_e": {"O1": -1.46, "O2": -1.41}, "mean_basin_volumes_Å3": {"Ac": 21.1, "Zr": 10.3, "O": 14.9}}, "structure": {"origin_choice": 2, "cell": {"a": 11.01}, "sites": [["Ac", "16c", 0, 0, 0], ["Zr", "16d", 0.5, 0.5, 0.5], ["O", "8a", 0.125, 0.125, 0.125], ["O", "48f", 0.4228, 0.125, 0.125]], "relaxed_in": "r²SCAN", "starting_structure": "a calculated one from the Alexandria database"}, "ground_state": {"method": "r²SCAN", "program": "our DFT code", "energy_above_hull_meV_per_atom": 0, "magnetic_order": "none"}, "run_times": {"this_property": ["Our DFT code, r²SCAN single point with Bader charges (22 atoms, 5×5×5 k-mesh): 36 s on 4 vCPUs (Intel Xeon)."]}}